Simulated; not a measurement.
{"formula": "V5Rh4Pd", "space_group": "P4/mmm", "property": "altermagnetism and spin splitting", "method": {"name": "r²SCAN", "program": "dft", "known_error": "Its classing of a given order agreed with a second analysis for all 137 antiferromagnets in our tests, so it is as sure as the calculated order and structure."}, "notes": ["The remaining notes are on the crystal's structure and ground state.", "r²SCAN can give a metal moments that are too large, or that the real one lacks, and can choose the wrong order."], "structure": {"cell": {"a": 2.717, "c": 18.395}, "sites": [["V", "1a", 0, 0, 0], ["V", "2g", 0, 0, 0.1975], ["V", "2g", 0, 0, 0.3943], ["Rh", "2h", 0.5, 0.5, 0.0982], ["Rh", "2h", 0.5, 0.5, 0.2953], ["Pd", "1d", 0.5, 0.5, 0.5]], "relaxed_in": "r²SCAN", "starting_structure": "a calculated one from the Alexandria database"}, "values": {"is_altermagnet": false, "largest_spin_moment_within_a_sphere_μB": 0.93}, "ground_state": {"method": "r²SCAN", "program": "dft", "energy_above_hull_meV_per_atom": 50, "magnetic_order": "antiferromagnetic"}, "notes_on_the_results": {"notes": ["In the calculated order, spins are opposed in all of the V3–V3 pairs at 2.72 Å and in none at 3.84 Å. An element's sites are numbered as they come in the structure. The real crystal's pattern can be another.", "It isn't an altermagnet, since a translation takes one spin's atoms to the other's, which makes the two spins' bands the same at every k-point. None of the orders that were searched is one."]}}